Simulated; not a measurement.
{"material": "amorphous SiO₂/largely crystalline HfO₂ with an oxide layer of 75% La and 25% Mg", "family": "dipole layers between amorphous silica and largely crystalline hafnia", "design": {"dopant": "La", "codopant": "Mg", "share": 25}, "added_cations_1e14_per_cm2": {"La": 5.44, "Mg": 1.81}, "method": "Learned potentials made this structure. NEP89 quenched the two films, and PET-MAD relaxed them, and then, with every mass set to 25 u, melted the middle of the stack at 5000 K, held it at 3200 K for 4.5 ps, cooled it to 1400 K in 9 ps and then to 100 K, and relaxed it. r²SCAN at 500 eV (PAW, Γ point, dipole correction) then relaxed it for up to 12 steps, towards 0.12 eV/Å. Atoms tagged 0 stayed where the potentials put them, and those tagged 2 moved as one body. The undoped stacks' and crystalline oxides' values were calculated beforehand in the DFT code, with the same PAW files. A threshold shift is the vacuum step of a blank, which is the same stack with a layer of HfO₂, less this stack's.", "check_against_measurements": "This method missed its check: for six elements, differences between mean shifts were 0.32 V off, where 0.25 was allowed and predicting no change gives 0.44. That supports a large change's direction, and not its size. The other quantities are unchecked.", "limits": "There is no silicon channel, gate metal or fixed charge, and the layer was put at the interface by hand. The potentials have no explicit long-range electrostatics. PET-MAD's energies favour large dipoles more than r²SCAN's do, so it probably exaggerates differences between layers. The slab's free faces can set its gap. The melt's height is fixed by an assumed volume for each oxide, which the added thickness mostly repeats.", "note": "This is one small glass. Its step scatters from glass to glass by 0.6 to 1.2 V, depending on the layer, so only the mean of many is a prediction. A state's shares are as the DFT code divides it among the atoms, and another division would give other shares.", "zero_of_the_shifts": "The blank only adds HfO₂ to HfO₂, which should shift nothing, yet its vacuum step lies 0.26 ± 0.05 V from that of the stack with no layer, for an unknown cause. So the zero of these shifts is unsure by about that much, and those from the blank were mostly more negative than the measured ones.", "threshold_shift_of_all_cells_V": {"mean": -0.544, "standard_error": 0.069, "cells": 126, "mean_from_the_stack_with_no_layer": -0.279}, "r2SCAN": {"vacuum_step_hafnia_less_silica_eV": -0.938, "slab_gap_eV": 4.399, "highest_filled_state_shares": {"O": 0.95, "Si": 0.0, "Hf": 0.04, "La": 0.0, "Mg": 0.0}, "lowest_empty_state_shares": {"O": 0.4, "Si": 0.0, "Hf": 0.53, "La": 0.06, "Mg": 0.0}, "threshold_shift_V": -0.427, "largest_force_left_eV_per_angstrom": 0.525, "dopants": {"La": {"effective_coordination_number": 6.08, "oxygen_bond_angstrom": 2.474, "share_of_its_oxygens_on_Si": 0.61, "share_of_its_oxygens_on_Hf": 0.54}, "Mg": {"effective_coordination_number": 3.4, "oxygen_bond_angstrom": 1.964, "share_of_its_oxygens_on_Si": 0.71, "share_of_its_oxygens_on_Hf": 0.29}}, "Si_O_Si_bridges": 39, "oxygens_on_one_Si": 18, "O_O_bonds": 0}, "structure_from_the_learned_potentials": {"cell_angstrom": [10.5, 10.5, 29.0], "elements": "O O O O O Si Si O Si Si Si Si O O O O O O Si O O O Si O Si Si O Si Si O O O O O O Si O O O O Si O O O O Si Si Si O O O Si Si Si O O O O O O O Si O O O Si O O Si Si O O Hf O O O Hf Hf O O O O Hf O O Hf O O Hf O Hf O O O Hf O O O O O Hf Hf O O O O O O O Hf O O O O O O O Hf Hf Hf Hf O O O O O Hf O O Hf Hf O O Hf Hf O O Hf Hf O Hf Hf O O La Mg O O La La O La O La O La O Mg O O O O O", "tags": "0001110111010010110000111011001110100011000101001010110000100111100011111221121121211121112222111222211222222112111211222111222222121121121112211111111111111111111", "positions_angstrom": [[0.65, 7.372, 8.548], [7.923, 1.244, 8.777], [8.606, 9.774, 5.764], [0.613, 1.164, 14.271], [3.086, 0.22, 10.616], [7.75, 6.902, 9.944], [7.054, 9.508, 6.207], [6.484, 7.587, 10.647], [8.135, 2.804, 9.099], [5.249, 6.982, 11.551], [3.577, 5.791, 7.139], [6.024, 6.385, 14.419], [9.646, 9.429, 8.072], [1.666, 3.479, 5.212], [9.016, 7.891, 10.057], [0.365, 2.667, 7.31], [1.606, 3.425, 13.233], [2.181, 8.12, 14.55], [6.63, 6.561, 6.942], [2.725, 1.775, 6.834], [2.504, 6.864, 6.54], [7.392, 6.573, 8.387], [1.533, 1.752, 13.052], [0.966, 1.277, 11.563], [7.473, 2.3, 13.43], [6.426, 0.661, 8.514], [5.523, 0.64, 9.821], [8.13, 4.036, 11.041], [10.016, 9.482, 6.504], [9.395, 3.806, 5.44], [9.312, 3.26, 10.145], [8.191, 5.618, 10.834], [7.468, 6.883, 14.928], [0.58, 0.2, 6.321], [8.247, 0.899, 13.482], [1.262, 1.297, 7.324], [8.175, 3.65, 7.752], [7.003, 2.709, 5.513], [5.894, 2.045, 13.128], [4.495, 5.881, 10.62], [0.353, 3.848, 6.164], [1.536, 0.612, 8.752], [5.041, 6.431, 7.231], [2.998, 1.12, 13.399], [3.737, 4.37, 6.393], [3.245, 6.941, 14.89], [5.783, 1.675, 5.822], [3.136, 2.977, 5.828], [6.938, 3.386, 10.09], [4.432, 2.27, 5.095], [5.822, 4.968, 15.218], [7.929, 3.869, 6.166], [3.264, 4.934, 10.116], [1.502, 0.254, 10.396], [6.676, 9.743, 7.78], [6.801, 7.912, 6.037], [5.627, 1.62, 7.457], [6.175, 0.134, 5.381], [4.434, 8.269, 12.033], [0.434, 5.36, 6.78], [0.163, 8.031, 6.087], [10.26, 8.524, 9.28], [0.609, 9.392, 10.37], [5.904, 6.161, 12.809], [2.951, 5.557, 13.948], [0.928, 6.899, 6.993], [2.892, 5.455, 8.571], [7.207, 5.324, 6.055], [5.304, 0.106, 16.912], [1.731, 5.053, 12.854], [3.512, 3.373, 10.025], [2.098, 5.243, 11.293], [10.27, 2.537, 18.508], [1.508, 0.08, 21.892], [10.252, 8.186, 23.902], [3.286, 3.996, 19.906], [6.827, 7.747, 18.572], [3.255, 1.497, 22.375], [3.367, 9.103, 19.734], [1.47, 1.218, 18.207], [6.757, 0.127, 23.847], [10.402, 9.159, 19.533], [10.253, 6.746, 22.378], [5.118, 3.483, 18.153], [4.493, 0.082, 15.545], [8.527, 5.188, 19.792], [5.004, 7.86, 22.088], [3.263, 1.208, 20.236], [1.577, 10.31, 19.662], [6.635, 1.243, 20.13], [5.005, 9.333, 23.477], [8.516, 5.332, 21.892], [3.254, 0.128, 23.848], [8.501, 7.858, 22.09], [3.183, 2.562, 18.459], [4.445, 0.85, 18.128], [1.808, 9.025, 17.74], [6.751, 8.186, 23.905], [5.004, 2.612, 22.085], [6.756, 5.376, 23.847], [5.005, 4.083, 23.476], [1.38, 5.192, 19.838], [7.611, 2.876, 14.978], [10.257, 5.377, 23.852], [3.255, 5.378, 23.85], [3.255, 8.188, 23.903], [8.516, 0.08, 21.892], [1.507, 5.33, 21.893], [10.257, 0.126, 23.85], [10.298, 7.993, 17.595], [5.072, 6.583, 18.34], [8.505, 2.609, 22.09], [1.472, 3.837, 18.23], [6.814, 6.528, 20.249], [2.978, 6.466, 16.43], [1.504, 7.858, 22.092], [8.397, 3.758, 18.156], [3.123, 7.486, 18.336], [3.253, 6.748, 22.377], [6.752, 6.747, 22.378], [1.505, 9.333, 23.478], [8.332, 6.414, 18.118], [10.188, 3.916, 19.984], [3.045, 2.756, 16.39], [5.009, 0.084, 21.892], [10.256, 2.936, 23.899], [8.505, 9.332, 23.477], [6.753, 2.937, 23.901], [1.507, 2.609, 22.088], [1.507, 4.082, 23.477], [8.673, 10.241, 19.704], [3.257, 2.936, 23.902], [6.774, 9.21, 19.99], [5.023, 5.07, 19.761], [6.754, 1.499, 22.376], [10.172, 6.398, 20.315], [10.319, 1.143, 20.225], [8.508, 4.082, 23.477], [4.977, 10.289, 19.854], [8.439, 8.967, 18.013], [6.866, 2.506, 18.592], [10.256, 1.496, 22.376], [5.006, 5.333, 21.891], [6.76, 3.996, 20.044], [9.042, 0.877, 15.596], [0.272, 7.458, 14.61], [0.466, 5.79, 13.517], [6.524, 1.182, 16.796], [4.78, 10.482, 12.167], [5.01, 2.824, 15.156], [3.212, 6.469, 20.168], [8.303, 5.02, 15.982], [8.66, 1.201, 18.294], [1.411, 4.425, 15.942], [5.483, 9.183, 17.701], [2.105, 10.333, 15.59], [1.316, 6.614, 18.415], [3.884, 1.654, 9.416], [10.304, 6.401, 16.218], [10.351, 9.106, 15.884], [4.789, 7.406, 14.79], [10.186, 2.873, 16.458], [8.105, 3.543, 12.558]]}, "structure_after_r2SCAN": {"cell_angstrom": [10.5, 10.5, 29.0], "elements": "O O O O O Si Si O Si Si Si Si O O O O O O Si O O O Si O Si Si O Si Si O O O O O O Si O O O O Si O O O O Si Si Si O O O Si Si Si O O O O O O O Si O O O Si O O Si Si O O Hf O O O Hf Hf O O O O Hf O O Hf O O Hf O Hf O O O Hf O O O O O Hf Hf O O O O O O O Hf O O O O O O O Hf Hf Hf Hf O O O O O Hf O O Hf Hf O O Hf Hf O O Hf Hf O Hf Hf O O La Mg O O La La O La O La O La O Mg O O O O O", "tags": "0001110111010010110000111011001110100011000101001010110000100111100011111221121121211121112222111222211222222112111211222111222222121121121112211111111111111111111", "positions_angstrom": [[0.65, 7.372, 8.548], [7.923, 1.244, 8.777], [8.606, 9.774, 5.764], [0.326, 0.864, 13.932], [3.028, 0.053, 10.574], [7.672, 6.892, 9.949], [7.054, 9.508, 6.207], [6.342, 7.518, 10.594], [8.104, 2.81, 9.1], [5.15, 6.857, 11.53], [3.577, 5.791, 7.139], [5.598, 6.247, 14.45], [9.646, 9.429, 8.072], [1.666, 3.479, 5.212], [8.938, 7.888, 10.061], [0.365, 2.667, 7.31], [1.207, 3.259, 13.017], [1.767, 7.872, 14.17], [6.63, 6.561, 6.942], [2.725, 1.775, 6.834], [2.504, 6.864, 6.54], [7.392, 6.573, 8.387], [1.292, 1.606, 12.849], [0.824, 1.229, 11.333], [7.094, 2.147, 13.141], [6.426, 0.661, 8.514], [5.512, 0.559, 9.805], [8.017, 4.037, 11.039], [10.016, 9.482, 6.504], [9.395, 3.806, 5.44], [9.237, 3.273, 10.196], [8.097, 5.62, 10.865], [6.747, 6.786, 15.482], [0.58, 0.2, 6.321], [7.82, 0.723, 13.003], [1.262, 1.297, 7.324], [8.175, 3.65, 7.752], [7.003, 2.709, 5.513], [5.541, 2.018, 12.726], [4.446, 5.626, 10.738], [0.353, 3.848, 6.164], [1.536, 0.612, 8.752], [5.041, 6.431, 7.231], [2.784, 1.103, 13.215], [3.737, 4.37, 6.393], [2.774, 6.666, 14.504], [5.783, 1.675, 5.822], [3.136, 2.977, 5.828], [6.87, 3.397, 10.036], [4.432, 2.27, 5.095], [5.447, 4.681, 14.865], [7.929, 3.869, 6.166], [3.238, 4.768, 10.025], [1.46, 0.145, 10.322], [6.676, 9.743, 7.78], [6.801, 7.912, 6.037], [5.627, 1.62, 7.457], [6.175, 0.134, 5.381], [4.205, 8.069, 11.928], [0.434, 5.36, 6.78], [0.163, 8.031, 6.087], [10.202, 8.476, 9.266], [0.579, 9.294, 10.351], [5.964, 6.28, 12.852], [2.615, 5.329, 13.532], [0.928, 6.899, 6.993], [2.892, 5.455, 8.571], [7.207, 5.324, 6.055], [4.872, -0.426, 16.336], [1.396, 4.847, 12.481], [3.529, 3.236, 9.828], [1.899, 4.968, 10.976], [9.833, 2.021, 18.003], [1.044, -0.516, 21.341], [9.788, 7.59, 23.351], [2.877, 3.445, 19.395], [6.407, 7.176, 17.855], [2.791, 0.901, 21.824], [2.915, 8.548, 19.248], [0.994, 0.672, 17.645], [6.292, -0.469, 23.296], [9.93, 8.615, 19.022], [9.789, 6.149, 21.827], [4.674, 2.9, 17.583], [4.204, -0.396, 14.887], [8.067, 4.648, 19.271], [4.54, 7.264, 21.537], [2.805, 0.649, 19.672], [1.112, 9.761, 19.133], [6.178, 0.655, 19.552], [4.54, 8.737, 22.926], [8.051, 4.736, 21.341], [2.79, -0.468, 23.297], [8.037, 7.262, 21.539], [2.738, 2.02, 17.964], [3.837, 0.227, 17.47], [1.352, 8.515, 17.27], [6.286, 7.59, 23.354], [4.54, 2.015, 21.534], [6.292, 4.78, 23.296], [4.541, 3.487, 22.924], [0.914, 4.659, 19.314], [7.122, 2.466, 14.754], [9.793, 4.781, 23.301], [2.791, 4.782, 23.299], [2.791, 7.592, 23.352], [8.052, -0.516, 21.341], [1.043, 4.734, 21.342], [9.793, -0.47, 23.299], [9.854, 7.542, 17.073], [4.582, 6.042, 17.801], [8.041, 2.013, 21.539], [1.04, 3.287, 17.767], [6.35, 5.949, 19.646], [2.464, 6.038, 15.969], [1.04, 7.262, 21.54], [7.943, 3.262, 17.633], [2.657, 6.954, 17.87], [2.789, 6.152, 21.826], [6.288, 6.151, 21.827], [1.041, 8.737, 22.926], [8.038, 5.907, 17.65], [9.725, 3.36, 19.48], [2.542, 2.255, 15.91], [4.545, -0.512, 21.341], [9.792, 2.34, 23.348], [8.041, 8.736, 22.926], [6.289, 2.341, 23.35], [1.043, 2.013, 21.537], [1.043, 3.486, 22.926], [8.181, 9.684, 19.146], [2.793, 2.34, 23.35], [6.304, 8.612, 19.365], [4.598, 4.518, 19.216], [6.29, 0.903, 21.825], [9.727, 5.834, 19.795], [9.874, 0.588, 19.684], [8.044, 3.486, 22.926], [4.536, 9.703, 19.262], [8.007, 8.477, 17.455], [6.452, 1.964, 18.05], [9.792, 0.899, 21.824], [4.542, 4.737, 21.34], [6.298, 3.41, 19.521], [8.656, 0.439, 15.114], [-0.107, 7.218, 14.107], [0.103, 5.632, 12.964], [6.089, 0.63, 16.37], [4.655, 10.26, 12.138], [4.523, 2.55, 14.778], [2.733, 5.905, 19.646], [7.908, 4.598, 15.57], [8.24, 0.689, 17.756], [0.963, 4.061, 15.54], [5.016, 8.662, 17.144], [1.76, 10.086, 15.315], [0.835, 6.06, 17.872], [3.844, 1.482, 9.38], [9.856, 6.034, 15.622], [9.91, 8.782, 15.41], [4.286, 7.177, 14.604], [9.749, 2.479, 15.972], [7.863, 3.503, 12.552]]}, "run_times": ["melt and quench of 2 cells with the learned potential PET-MAD, 64 runs (163 atoms): 2,056 to 5,463 s each on 4 vCPUs (AMD EPYC, Intel Xeon).", "r²SCAN relaxation, 126 runs (163 atoms): 130 to 1,142 s each on 16 vCPUs (AMD EPYC, Intel Xeon).", "HSE06 single point, 4 runs (163 atoms): 418 to 1,018 s each on 16 vCPUs (AMD EPYC, Intel Xeon)."]}